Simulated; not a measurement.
{"molecule": "CoOI2", "what": "How diiodooxocobalt ionises, takes up an electron and breaks into ions, in the gas", "formula": "CoI2O", "about": "Each species is calculated as one molecule in vacuum, in its lowest form found. Molecules are chosen to fill series, and some have never been made.", "series": ["The ions of MOI2, in the gas", "The ions of Co(O)X2, in the gas", "The ions of CoOIₙ, in the gas", "Ions by the loss of O from MOI2, in the gas", "Ions by the loss of O from Co(O)X2, in the gas", "Ions by the loss of O from CoOIₙ, in the gas", "Ions by the loss of I from MOI2, in the gas", "Ions by the loss of X from Co(O)X2, in the gas"], "method": {"program": "PySCF 2.15.1, with density fitting. Our own code converges most of its orbitals, by direct minimisation, moves the atoms, and does some of its sums in a faster order.", "structures": "Relaxed in ωB97X-D3(BJ) and def2-TZVP (def2-SVP on C and H past 12 atoms), with core potentials beyond Kr, and with diffuse s and p functions for an anion. Differences of its forces gave the harmonic vibrations. Hirshfeld's charges and spins rest on spherical, spin-restricted Hartree–Fock atoms in their ground configurations, with fractional fillings.", "search": "A neutral's shapes, conformers and spins were searched with the learned potential OrbMol-v2, and then with DFT. Each ion was relaxed in its likely spins, first in def2-SVP, from the neutral's structure, from forms that the potential proposed and, with up to 8 atoms, from stretched and bent ones. It's the lowest form that any start reached, even if its bonds changed. Other isomers weren't searched for, and may lie lower. For CoOI2⁺, a low form with other bonds that the search had passed over was then tried in ωB97M-V. Whatever its spin, such a further form is given only if, with the shared terms, it's over 0.05 eV below the first in ωB97M-V, and below it in another functional too.", "energies": "Differences of single points on those structures, with all electrons and scalar relativity (X2C), in x2c-TZVPPall with diffuse s, p and d functions (on H, x2c-TZVPall with a diffuse s). Each electronic state is the lowest found in ωB97X-D3(BJ), and the other methods start from it. Open shells are unrestricted, and so is a singlet where that was found to lower it. The main method is ωB97M-V, whose VV10 term is added after convergence, and B2GP-PLYP is a double hybrid. Each species has the spin that is lowest in ωB97M-V, unless all three other functionals put another lower. PBE0, and r²SCAN more so, tend to spread a hole or an extra electron too widely, which makes such ions too stable. An anion counts only if it holds its electron, in ωB97M-V and at its own structure, since the energy of one that doesn't depends on the basis.", "CCSD(T)": "On BHandHLYP's determinant of the same state, in x2c-QZVPPall with diffuse s to f functions (on H, x2c-TZVPPall with diffuse s and p). The empty orbitals are cut to the natural ones with fillings over about 10⁻⁴, and MP2 adds the rest. The valence is correlated, with the outer core of groups 1 to 12 and the filled d shell of groups 13 and 14. It isn't extrapolated to a complete basis.", "shared_terms": "Every method's value includes the same spin–orbit shift, from two-component X2C with Boettger's screening, in a split-valence basis, with 30% exact and 70% non-collinear Slater exchange, whose spin part is scaled where a transition metal's spin would otherwise change. In tests that scaling itself lowered a state by up to 0.14 eV (2% of an ionisation energy), and which states had it isn't recorded. The shift can also miss much of a degenerate level's lowering, which matters most in small radicals of heavy metals. Adiabatic values and thresholds are for 0 K, with the same unscaled zero-point energies. Vertical ones have none. An affinity is positive where the anion lies below the neutral.", "neutrals_whose_search_was_refined_in_PBE0-D3(BJ)_in_dft": ["CoI2"]}, "checks_against_measurements": ["On 24 measured vertical ionisation energies of transition metals' compounds (d⁰ and d¹⁰ halides and oxides, metallocenes and two carbonyls), ωB97M-V is off by a mean of 0.22 eV (2.3%), which passes the limit of 5% that was set beforehand, as do its trends. It had no case like this one, so this counts as unchecked.", "On 23 measured adiabatic ionisation energies of transition metals' compounds (small oxides, carbonyls, Cp compounds and three monofluorides), ωB97M-V is off by a mean of 0.22 eV (2.9%), which passes the limit of 5% that was set beforehand, as do its trends. It had no case like this one, so this counts as unchecked.", "On 36 measured adiabatic electron affinities of transition metals' compounds (mostly oxides and carbonyls, with only two halides), ωB97M-V is off by a mean of 0.20 eV (9.8%), which passes the limit of 12% that was set beforehand, as do its trends. It had no case like this one, so this counts as unchecked.", "On 14 measured vertical detachment energies (two thirds of them of metal halides' closed-shell anions), ωB97M-V is off by a mean of 0.13 eV (2.7%), but that is too few to judge. It gave no value for 1 more. Its mean signed error is -2.0%, and its largest is 0.22 eV. Its differences between related molecules are 17% off, and 5 of the 5 that are clearly not zero have the right sign. The other methods' mean errors are PBE0-D3(BJ) 11.1% on 14, r²SCAN-D4 15.0% on 14, B2GP-PLYP-D3(BJ) 5.4% on 14, CCSD(T) 1.2% on 14.", "On 16 measured thresholds of dissociative ionisation (of halomethanes, three hydrides and three carbonyls), ωB97M-V is off by a mean of 0.25 eV (2.1%), which passes the limit of 3% that was set beforehand, as do its trends. It had no case like this one, so this counts as unchecked.", "Vertical affinities and the other thresholds have no check of their own."], "check_of_the_search": "120 of these molecules, of up to 25 atoms, were drawn at random and calculated again from other starts, with twice the search. Of 63 main-group ones, 59 kept their ionisation energies and adiabatic affinity within 0.05 eV (about 0.5% of an ionisation energy), and in 1 a value changed by over 0.2 eV or only one search found the ion. Of 57 with a transition metal, 54 kept their ionisation energies and adiabatic affinity within 0.05 eV (about 0.5% of an ionisation energy), and in none a value changed by over 0.2 eV or only one search found the ion.", "check_in_a_second_code": "Psi4 1.11 repeated ωB97M-V's single points for 56 small molecules drawn at random, from its own first guess and with no search for the electronic state. Of 99 adiabatic ionisation energies and affinities, 88 agree within 0.02 eV (about 0.2% of an ionisation energy, or 1% of an affinity), and 9 differ by over 0.1 eV. In 8 of those Psi4's total energies are the higher, as they would be if it stopped in a higher state. The median difference is 0.3 meV. ", "doubts": ["ωB97X-D3(BJ)'s bonds from iodine to heavy atoms are often 1 to 2% shorter than PBE0-D3(BJ)'s, and probably too short and stiff. We estimate that this lowers every method's vertical affinity and detachment energy by about 0.05 eV for each iodine, and by up to 0.3 eV (10 to 17%) in SnI4.", "Some of these results are doubtful; see the notes after them."], "ionisation": {"vertical_ionisation_energy": {"eV": {"ωB97M-V": 9.1, "PBE0-D3(BJ)": 9.02, "r²SCAN-D4": 8.79, "B2GP-PLYP-D3(BJ)": 10.0, "CCSD(T)": 8.81}, "agreement": "They agree on its sign, and span 1.21 eV (13% of ωB97M-V's).", "of_which_eV": {"spin–orbit": -0.22}}, "adiabatic_ionisation_energy": {"the_ion_is": "rearranged", "eV": {"ωB97M-V": 8.2, "PBE0-D3(BJ)": 8.38, "r²SCAN-D4": 8.84, "B2GP-PLYP-D3(BJ)": 8.68, "CCSD(T)": 8.49}, "agreement": "They agree on its sign, and span 0.64 eV (8% of ωB97M-V's).", "of_which_eV": {"zero-point": 0.02, "spin–orbit": -0.08}}, "the_ion's_relaxation_from_the_neutral's_structure_in_ωB97M-V_eV": -1.05, "the_orbital_that_is_emptied_in_ωB97M-V": {"percent_on": {"I 5p": 90, "Co 3d": 6}, "rms_radius_Å": 2.3, "without_that_electron_it_is_a": "quintet"}, "notes": ["CoOI2⁺ has 1 new O–I contact at a bonding distance (1.92 Å).", "A spectrum is unlikely to show the adiabatic value, since that form is so unlike the neutral, and a barrier may lie between them.", "In the search's def2-SVP, the lowest form with the neutral's bonds is a triplet 1.2 eV higher, which may not be a minimum."]}, "attachment": {"vertical_electron_affinity": {"eV": {"ωB97M-V": 3.56, "PBE0-D3(BJ)": 3.42, "r²SCAN-D4": 3.39, "B2GP-PLYP-D3(BJ)": 3.43, "CCSD(T)": 3.63}, "agreement": "They agree on its sign, and span 0.24 eV (7% of ωB97M-V's).", "of_which_eV": {"spin–orbit": -0.03}}, "adiabatic_electron_affinity": {"eV": {"ωB97M-V": 4.62, "PBE0-D3(BJ)": 4.43, "r²SCAN-D4": 4.46, "B2GP-PLYP-D3(BJ)": 4.55, "CCSD(T)": 4.75}, "agreement": "They agree on its sign, and span 0.32 eV (7% of ωB97M-V's).", "of_which_eV": {"zero-point": -0.01, "spin–orbit": -0.04}}, "anion's_vertical_detachment_energy": {"eV": {"ωB97M-V": 4.8, "PBE0-D3(BJ)": 4.5, "r²SCAN-D4": 4.02, "B2GP-PLYP-D3(BJ)": 4.72, "CCSD(T)": 4.69}, "agreement": "They agree on its sign, and span 0.78 eV (16% of ωB97M-V's).", "of_which_eV": {"spin–orbit": -0.23}}, "the_ion's_relaxation_from_the_neutral's_structure_in_ωB97M-V_eV": -1.08, "the_extra_electron's_orbital_in_the_relaxed_anion_in_ωB97M-V": {"percent_on": {"I 5p": 84, "Co 3d": 11, "O 2p": 5}, "rms_radius_Å": 2.6, "without_that_electron_it_is_a": "quartet"}}, "breaking": {"a_threshold_is": "The least energy that an electron has to bring, for two parts at rest in their lowest forms. An ion can appear later than that, since no barrier or rate of breaking is calculated, and attachment happens only at the molecule's resonances, which aren't calculated either. A negative threshold means that the step gives out energy. To break a bond into neutrals or an ion pair, an electron usually has to excite the molecule first, which can take several eV more than the energy given. Only the breaks that are listed were calculated, and another, such as one within a ligand or the loss of H2 or HX, may need less.", "breaks": [{"parts": [{"species": "CoI2", "name": "cobalt diiodide", "spins": {"CoI2": "quartet", "CoI2⁺": "quintet", "CoI2⁻": "triplet"}, "in_ωB97M-V_eV": {"adiabatic ionisation energy": 9.69, "adiabatic electron affinity": 2.92}}, {"species": "O", "name": "oxygen atom", "spins": {"O": "triplet", "O⁺": "quartet", "O⁻": "doublet"}, "in_ωB97M-V_eV": {"adiabatic ionisation energy": 13.79, "adiabatic electron affinity": 1.47}}], "thresholds": [{"bond dissociation energy at 0 K": "CoOI2 → CoI2 + O", "eV": {"ωB97M-V": 1.62, "PBE0-D3(BJ)": 1.87, "r²SCAN-D4": 2.52, "B2GP-PLYP-D3(BJ)": 2.13, "CCSD(T)": 1.95}, "agreement": "They agree on its sign, and span 0.90 eV (56% of ωB97M-V's).", "of_which_eV": {"zero-point": -0.05, "spin–orbit": 0.03}}, {"dissociative ionisation": "e⁻ + CoOI2 → CoI2⁺ + O + 2 e⁻", "eV": {"ωB97M-V": 11.31, "PBE0-D3(BJ)": 11.13, "r²SCAN-D4": 11.34, "B2GP-PLYP-D3(BJ)": 11.13, "CCSD(T)": 11.4}, "agreement": "They agree on its sign, and span 0.27 eV (2% of ωB97M-V's).", "of_which_eV": {"zero-point": -0.06, "spin–orbit": -0.13}, "dissociation_energy_of_CoOI2⁺_into_these_in_ωB97M-V_eV": 3.11}, {"dissociative ionisation": "e⁻ + CoOI2 → CoI2 + O⁺ + 2 e⁻", "eV": {"ωB97M-V": 15.41, "PBE0-D3(BJ)": 15.7, "r²SCAN-D4": 16.2, "B2GP-PLYP-D3(BJ)": 15.78, "CCSD(T)": 15.46}, "agreement": "They agree on its sign, and span 0.79 eV (5% of ωB97M-V's).", "of_which_eV": {"zero-point": -0.05, "spin–orbit": 0.03}, "dissociation_energy_of_CoOI2⁺_into_these_in_ωB97M-V_eV": 7.21}, {"dissociative attachment": "e⁻ + CoOI2 → CoI2⁻ + O", "eV": {"ωB97M-V": -1.3, "PBE0-D3(BJ)": -0.86, "r²SCAN-D4": -0.24, "B2GP-PLYP-D3(BJ)": -1.01, "CCSD(T)": -0.85}, "agreement": "They agree on its sign, and span 1.06 eV (82% of ωB97M-V's).", "of_which_eV": {"zero-point": -0.06, "spin–orbit": 0.04}, "dissociation_energy_of_CoOI2⁻_into_these_in_ωB97M-V_eV": 3.33}, {"dissociative attachment": "e⁻ + CoOI2 → CoI2 + O⁻", "eV": {"ωB97M-V": 0.15, "PBE0-D3(BJ)": 0.51, "r²SCAN-D4": 1.03, "B2GP-PLYP-D3(BJ)": 0.76, "CCSD(T)": 0.56}, "agreement": "They agree on its sign, and span 0.88 eV (587% of ωB97M-V's).", "of_which_eV": {"zero-point": -0.05, "spin–orbit": 0.03}, "dissociation_energy_of_CoOI2⁻_into_these_in_ωB97M-V_eV": 4.78}, {"ion pair": "e⁻ + CoOI2 → CoI2⁺ + O⁻ + e⁻", "eV": {"ωB97M-V": 9.85, "PBE0-D3(BJ)": 9.76, "r²SCAN-D4": 9.86, "B2GP-PLYP-D3(BJ)": 9.76, "CCSD(T)": 10.0}, "agreement": "They agree on its sign, and span 0.24 eV (2% of ωB97M-V's).", "of_which_eV": {"zero-point": -0.06, "spin–orbit": -0.13}}]}, {"parts": [{"species": "CoOI", "name": "iodooxocobalt", "spins": {"CoOI": "quintet", "CoOI⁺": "quartet", "CoOI⁻": "quartet"}, "in_ωB97M-V_eV": {"adiabatic ionisation energy, to CoOI⁺ (rearranged)": 9.22, "adiabatic electron affinity": 3.02}, "notes": ["CoOI⁺ has 1 new O–I contact at a bonding distance (1.97 Å).", "In the search's def2-SVP, the lowest form with the neutral's bonds is a quartet 0.5 eV higher, which may not be a minimum."]}, {"species": "I", "name": "iodine atom", "spins": {"I": "doublet", "I⁺": "triplet", "I⁻": "singlet"}, "in_ωB97M-V_eV": {"adiabatic ionisation energy": 10.32, "adiabatic electron affinity": 2.92}}], "thresholds": [{"bond dissociation energy at 0 K": "CoOI2 → CoOI + I", "eV": {"ωB97M-V": 0.6, "PBE0-D3(BJ)": 0.82, "r²SCAN-D4": 0.89, "B2GP-PLYP-D3(BJ)": 0.68, "CCSD(T)": 0.54}, "agreement": "They agree on its sign, and span 0.35 eV (58% of ωB97M-V's).", "of_which_eV": {"zero-point": -0.01, "spin–orbit": -0.26}}, {"dissociative ionisation": "e⁻ + CoOI2 → CoOI⁺ (rearranged) + I + 2 e⁻", "eV": {"ωB97M-V": 9.82, "PBE0-D3(BJ)": 10.22, "r²SCAN-D4": 10.71, "B2GP-PLYP-D3(BJ)": 10.49, "CCSD(T)": 10.13}, "agreement": "They agree on its sign, and span 0.89 eV (9% of ωB97M-V's).", "of_which_eV": {"zero-point": -0.01, "spin–orbit": -0.31}, "dissociation_energy_of_CoOI2⁺_into_these_in_ωB97M-V_eV": 1.62}, {"dissociative ionisation": "e⁻ + CoOI2 → CoOI + I⁺ + 2 e⁻", "eV": {"ωB97M-V": 10.93, "PBE0-D3(BJ)": 11.18, "r²SCAN-D4": 11.27, "B2GP-PLYP-D3(BJ)": 10.95, "CCSD(T)": 10.8}, "agreement": "They agree on its sign, and span 0.47 eV (4% of ωB97M-V's).", "of_which_eV": {"zero-point": -0.01, "spin–orbit": -0.47}, "dissociation_energy_of_CoOI2⁺_into_these_in_ωB97M-V_eV": 2.72}, {"dissociative attachment": "e⁻ + CoOI2 → CoOI⁻ + I", "eV": {"ωB97M-V": -2.41, "PBE0-D3(BJ)": -1.93, "r²SCAN-D4": -1.77, "B2GP-PLYP-D3(BJ)": -1.89, "CCSD(T)": -2.32}, "agreement": "They agree on its sign, and span 0.64 eV (27% of ωB97M-V's).", "of_which_eV": {"zero-point": -0.01, "spin–orbit": -0.25}, "dissociation_energy_of_CoOI2⁻_into_these_in_ωB97M-V_eV": 2.21}, {"dissociative attachment": "e⁻ + CoOI2 → CoOI + I⁻", "eV": {"ωB97M-V": -2.32, "PBE0-D3(BJ)": -2.15, "r²SCAN-D4": -2.12, "B2GP-PLYP-D3(BJ)": -2.23, "CCSD(T)": -2.39}, "agreement": "They agree on its sign, and span 0.27 eV (12% of ωB97M-V's).", "of_which_eV": {"zero-point": -0.01, "spin–orbit": 0.04}, "dissociation_energy_of_CoOI2⁻_into_these_in_ωB97M-V_eV": 2.3}, {"ion pair": "e⁻ + CoOI2 → CoOI⁺ (rearranged) + I⁻ + e⁻", "eV": {"ωB97M-V": 6.9, "PBE0-D3(BJ)": 7.25, "r²SCAN-D4": 7.71, "B2GP-PLYP-D3(BJ)": 7.57, "CCSD(T)": 7.19}, "agreement": "They agree on its sign, and span 0.81 eV (12% of ωB97M-V's).", "of_which_eV": {"zero-point": -0.01, "spin–orbit": -0.01}}]}], "notes": ["In ωB97M-V the lowest dissociative ionisation here is e⁻ + CoOI2 → CoOI⁺ (rearranged) + I + 2 e⁻, at 9.82 eV. It's the lowest in the other methods too.", "Of the thresholds given, the lowest whose ion keeps its own bonds is e⁻ + CoOI2 → CoOI + I⁺ + 2 e⁻, at 10.93 eV.", "In ωB97M-V the lowest dissociative attachment here is e⁻ + CoOI2 → CoOI⁻ + I, at -2.41 eV. Another is lower in PBE0-D3(BJ), r²SCAN-D4, B2GP-PLYP-D3(BJ) and CCSD(T)."]}, "structures": [{"species": "CoOI2", "spin": "sextet", "⟨S²⟩_in_ωB97M-V": 8.78, "spins_relaxed": ["doublet", "quartet", "sextet"], "electronic_energies_of_other_low_spins_over_this_one_eV": {"quartet": {"ωB97M-V": 0.02, "PBE0-D3(BJ)": -0.08, "r²SCAN-D4": -0.56, "B2GP-PLYP-D3(BJ)": 0.91}}, "starts_relaxed": {"by the learned potential": 54, "by DFT": 18}, "in_ωB97X-D3(BJ)": {"parts": [{"part": "Co", "count": 1, "Hirshfeld_charge_e": 0.35, "Hirshfeld_spin": 2.76}, {"part": "O", "count": 1, "distances_Å": {"Co–O": 1.628}, "Hirshfeld_charge_e": -0.29, "Hirshfeld_spin": 1.04}, {"part": "I", "count": 2, "distances_Å": {"Co–I": 2.586}, "Hirshfeld_charge_e": -0.03, "Hirshfeld_spin": 0.6}], "angles_degrees": {"I–Co–I": [77], "I–Co–O": [142]}, "zero_point_energy_eV": 0.094, "harmonic_wavenumbers_cm⁻¹": "90 94 103 176 214 838", "atoms_Å": "Co 0.000 0.000 0.000; O 0.520 -0.958 -1.209; I -0.201 2.489 0.670; I -1.137 -0.097 2.321"}}, {"species": "CoOI2⁺", "spin": "quintet", "⟨S²⟩_in_ωB97M-V": 6.02, "spins_relaxed": ["singlet", "triplet", "quintet", "septet"], "starts_relaxed": {"by the learned potential": 64, "by DFT": 14}, "in_ωB97X-D3(BJ)": {"parts": [{"part": "Co", "count": 1, "Hirshfeld_charge_e": 0.65, "Hirshfeld_spin": 2.65}, {"part": "O", "count": 1, "distances_Å": {"Co–O": 1.801}, "Hirshfeld_charge_e": -0.29, "Hirshfeld_spin": 0.25}, {"part": "I", "count": 1, "distances_Å": {"Co–I": 2.492}, "Hirshfeld_charge_e": 0.14, "Hirshfeld_spin": 0.58}, {"part": "I", "count": 1, "distances_Å": {"Co–I": 3.133}, "Hirshfeld_charge_e": 0.5, "Hirshfeld_spin": 0.52}], "angles_degrees": {"I–Co–I": [67], "I–Co–O": [34, 101]}, "zero_point_energy_eV": 0.116, "harmonic_wavenumbers_cm⁻¹": "108 113 161 242 537 704", "atoms_Å": "Co 0.000 0.000 0.000; O -0.612 1.660 -0.336; I 0.040 -0.963 -2.298; I -0.978 2.020 -2.185"}}, {"species": "CoOI2⁻", "spin": "quintet", "⟨S²⟩_in_ωB97M-V": 6.02, "spins_relaxed": ["singlet", "triplet", "quintet", "septet"], "electronic_energies_of_other_low_spins_over_this_one_eV": {"triplet": {"ωB97M-V": 0.52, "PBE0-D3(BJ)": 0.6, "r²SCAN-D4": 0.87, "B2GP-PLYP-D3(BJ)": 1.17, "note": "This is a mixture of spins (⟨S²⟩ is 2.88 in ωB97M-V), so the pure triplet's gap may differ much."}}, "starts_relaxed": {"by the learned potential": 64, "by DFT": 19}, "in_ωB97X-D3(BJ)": {"parts": [{"part": "Co", "count": 1, "Hirshfeld_charge_e": 0.2, "Hirshfeld_spin": 2.75}, {"part": "O", "count": 1, "distances_Å": {"Co–O": 1.64}, "Hirshfeld_charge_e": -0.4, "Hirshfeld_spin": 0.96}, {"part": "I", "count": 2, "distances_Å": {"Co–I": 2.551}, "Hirshfeld_charge_e": -0.4, "Hirshfeld_spin": 0.14}], "angles_degrees": {"I–Co–I": [119], "I–Co–O": [121]}, "zero_point_energy_eV": 0.1, "harmonic_wavenumbers_cm⁻¹": "51 112 130 180 249 892", "atoms_Å": "Co 0.000 0.000 0.000; O 0.486 -1.063 -1.151; I 0.481 2.493 -0.248; I -1.246 -0.810 2.074"}}], "notes_on_the_results": {"doubts": ["ωB97M-V is 0.44 eV from CCSD(T) for e⁻ + CoOI2 → CoI2⁻ + O (and over 0.35 eV for 1 more threshold), so the main value is unsure.", "CCSD(T) is unsure, since its triples move it by 0.64 eV for e⁻ + CoOI2 → CoI2 + O⁺ + 2 e⁻.", "The double hybrid lies 0.90 eV outside the other functionals' range for the vertical ionisation energy. Either side may be wrong, as where one determinant describes a species badly.", "The spin–orbit shift, which is only rough for a transition metal's ions, is 0.47 eV for e⁻ + CoOI2 → CoOI + I⁺ + 2 e⁻ (and over 0.3 eV for 1 more threshold).", "The methods disagree on the spin of CoOI2: the quartet is lower in PBE0-D3(BJ) and r²SCAN-D4, by up to 0.56 eV. The relaxed CoOI2 is taken as the sextet in every method.", "In PBE0-D3(BJ) and r²SCAN-D4, CoOI2 slid away from the electronic state that it started in.", "The methods disagree on the spin of CoI2⁺: the triplet is lower in ωB97M-V, by up to 0.15 eV. The relaxed CoI2⁺ is taken as the quintet in every method.", "In the reference determinant of B2GP-PLYP-D3(BJ), CoOI2⁺ at the neutral's structure is a mixture of spins (⟨S²⟩ is 6.52, against 6.00 for a pure quintet), which makes B2GP-PLYP-D3(BJ) less sure.", "In B2GP-PLYP-D3(BJ), CoOI2⁺ at the neutral's structure slid away from the electronic state that it started in.", "The lowest state of CoOI2⁻ at the neutral's structure differs from the neutral's by more than one electron's orbital, so a spectrum's first strong band may be another's.", "In ωB97M-V, CoOI2 at the anion's structure is a mixture of spins (⟨S²⟩ is 4.42, against 3.75 for a pure quartet), and no energy is corrected for that.", "In r²SCAN-D4, CoOI2 at the anion's structure slid away from the electronic state that it started in.", "The lowest state of CoOI2 at the anion's structure differs from the anion's by more than one electron's orbital, so a spectrum's first strong band may be another's.", "In r²SCAN-D4 the adiabatic affinity is above the vertical detachment energy, by up to 0.25 eV in electronic energy, which a method's own lowest structures and states couldn't give. These are single points on ωB97X-D3(BJ)'s, so at least one of the two values is poor there."]}, "run_times": ["search over shapes, conformers and spins, with the learned potential OrbMol-v2, 2 runs (3 to 4 atoms): 15 to 27 s each on 4 vCPUs (AMD EPYC).", "ωB97X-D3(BJ) relaxations of a neutral species, with its vibrations, and its single points in four functionals and with spin–orbit coupling, and its ions at that structure, its Hartree–Fock orbitals and its dipole in small fields, in PySCF (4 atoms): 1,904 s on 8 vCPUs (AMD EPYC).", "CCSD(T) in a quadruple-zeta basis, in PySCF, 6 runs (4 atoms): 566 to 1,340 s each on 16 vCPUs (AMD EPYC).", "search over the ions' shapes, conformers and spins, with the learned potential OrbMol-v2, 3 runs (3 to 4 atoms): 22 to 39 s each on 4 vCPUs (AMD EPYC).", "ωB97X-D3(BJ) relaxations of a cation, with its vibrations, and its single points in four functionals and with spin–orbit coupling, in PySCF (4 atoms): 1,163 s on 8 vCPUs (AMD EPYC).", "ωB97X-D3(BJ) relaxations of an anion, with its vibrations, and its single points in four functionals and with spin–orbit coupling, in PySCF (4 atoms): 2,166 s on 8 vCPUs (AMD EPYC).", "ωB97X-D3(BJ) relaxations of a cation, with a single point in ωB97M-V, in PySCF (4 atoms): 87 s on 4 vCPUs (AMD EPYC).", "ωB97X-D3(BJ) relaxations of a neutral species, with its vibrations, and its single points in four functionals and with spin–orbit coupling, and its ions at that structure, its Hartree–Fock orbitals and its dipole in small fields, in PySCF, 4 runs (1 to 3 atoms): 36 to 819 s each on 4 vCPUs (AMD EPYC).", "CCSD(T) in a quadruple-zeta basis, in PySCF, 12 runs (3 atoms): 196 to 690 s each on 8 vCPUs (AMD EPYC).", "ωB97X-D3(BJ) relaxations of a cation, with its vibrations, and its single points in four functionals and with spin–orbit coupling, in PySCF, 4 runs (1 to 3 atoms): 7 to 1,326 s each on 4 vCPUs (AMD EPYC).", "ωB97X-D3(BJ) relaxations of an anion, with its vibrations, and its single points in four functionals and with spin–orbit coupling, in PySCF, 4 runs (1 to 3 atoms): 10 to 855 s each on 4 vCPUs (AMD EPYC).", "CCSD(T) in a quadruple-zeta basis, in PySCF, 6 runs (1 atoms): 5 to 45 s each on 4 vCPUs (AMD EPYC)."]}